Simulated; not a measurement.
{"formula": "Sc4CoAg", "space_group": "F-43m", "property": "electric field gradients and quadrupole couplings", "method": {"name": "r²SCAN", "program": "dft", "known_error": "In our tests on 74 crystals, none a known magnet or with a U, 83 quadrupole couplings lay typically 10% from the measured ones, but small ones can be far off, and in four salts with nearly degenerate d orbitals Fe's Mössbauer splittings were mostly 1.6 to 3 times too large."}, "notes": ["The gradients are for atoms at rest. Vzz is the tensor's principal value of largest size. A coupling is the size of eQVzz/h, for the isotope's tabulated quadrupole moment Q (Stone, IAEA, INDC(NDS)-0833, 2021). A site's number counts its element's sites in the structure's order.", "The gradients are those of the magnetic state, whose order, uneven filling of the orbitals or slight distortion can give a site a gradient or an asymmetry that the structure's symmetry forbids. Where it makes a site's atoms differ, the largest is given. An NQR line leaves out the hyperfine field of that order, which would split it.", "The remaining notes are on the crystal's structure and ground state.", "r²SCAN puts the magnetic metals Cr, Fe and Co too low in energy beside many of their compounds, so one that has been made can seem unstable, most of all where that element is among its competing phases."], "caution": "Some of these results are doubtful; see the notes after them.", "structure": {"cell": {"a": 12.394}, "sites": [["Sc", "16e", 0.0999, 0.0999, 0.0999], ["Sc", "24f", 0.312, 0, 0], ["Sc", "24g", 0.5632, 0.25, 0.25], ["Co", "16e", 0.8922, 0.8922, 0.8922], ["Ag", "16e", 0.3326, 0.3326, 0.3326]], "relaxed_in": "r²SCAN", "starting_structure": "a calculated one from the Alexandria database"}, "values": {"sites": {"Sc1": {"Vzz_1e21_V_per_m2": 0.02}, "Sc2": {"Vzz_1e21_V_per_m2": 0.34, "asymmetry": 0.47, "Vzz_axis": "along ⟨100⟩", "isotope": "45Sc", "quadrupole_coupling_size_MHz": 1.8, "highest_NQR_line_MHz": 0.378}, "Sc3": {"Vzz_1e21_V_per_m2": -3.61, "asymmetry": 0.03, "Vzz_axis": "along ⟨110⟩", "isotope": "45Sc", "quadrupole_coupling_size_MHz": 19.2, "highest_NQR_line_MHz": 4.12}, "Co": {"Vzz_1e21_V_per_m2": 6.4, "asymmetry": 0.0, "isotope": "59Co", "quadrupole_coupling_size_MHz": 65.0, "highest_NQR_line_MHz": 13.9}, "Ag": {"Vzz_1e21_V_per_m2": -2.61, "asymmetry": 0.0}}}, "ground_state": {"method": "r²SCAN", "program": "dft", "energy_above_hull_meV_per_atom": 13, "magnetic_order": "ferromagnetic", "kind_of_order_is_decided_in_this_method": false}, "notes_on_the_results": {"notes": ["At Co and Ag, a coarser mesh of k-points may change the gradient by up to a quarter, or by 0.04 × 10²¹ V/m² where it is small.", "At Sc1 the asymmetry comes out as 0.00, with Vzz along ⟨111⟩, and 45Sc's coupling and highest NQR line as 0.098 and 0.021 MHz. Only Vzz is given as a value, and it shows only that the gradient is near zero, since in a metal so small a one may be mostly the k-mesh's noise.", "The remaining notes are on the crystal's structure and ground state.", "The magnetic order is undecided, since the lowest states are too close to rank with confidence. DFT often gives a metal weak moments that the real one lacks, so this one's may not be real."]}, "run_times": {"this_property": ["r²SCAN single point with electric field gradients, 2 runs (24 atoms, spin-polarised): 2.1 min (432 k-points) and 2.2 min (6×6×6 k-mesh) on 16 vCPUs (AMD EPYC)."]}}